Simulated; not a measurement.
{"formula": "MgSiAsP", "space_group": "Cc", "property": "point defect", "of": {"defect": "As vacancy"}, "method": {"name": "HSE06 supercell at one k-point, with the atoms held where r²SCAN left them after a search in PBEsol, and corrected for its size", "program": "VASP 6.6.1, with our DFT code for the band gap and the permittivities, and pydefect 0.10.1 for the correction", "known_error": "Seven anion vacancies' levels were 0.5 eV from measured ones on average."}, "notes": ["Charges from +3 to −1 were calculated, in a supercell of 48 atoms whose images lie 10.5 Å apart. There, at one mean-value k-point, away from Γ, VASP relaxed 13 defect structures with PBEsol, and then, with r²SCAN, the best at each charge that the defect held. A relaxation stops, often at its first step in the second functional, once it is predicted to gain under 4 meV more in the first or 8 meV in the second, and that gain is counted. One that runs out of steps may have up to 50 meV left. The size correction (after Kumagai and Oba) uses a static permittivity of 10.4 to 10.7 by axis.", "The remaining notes are on the crystal's structure and ground state.", "The gap in r²SCAN is typically 20 to 30% too narrow, by our tests."], "caution": "Some of these results are doubtful; see the notes after them.", "values": {"host_band_gap_eV": 1.86, "stable_charges": [3, 2, 1, 0, -1], "transition_levels": [{"charges": "+3/+2", "above_valence_band_eV": 0.24, "below_conduction_band_eV": 1.62}, {"charges": "+2/+1", "above_valence_band_eV": 0.3, "below_conduction_band_eV": 1.57}, {"charges": "+1/0", "above_valence_band_eV": 0.89, "below_conduction_band_eV": 0.98}, {"charges": "0/-1", "above_valence_band_eV": 1.16, "below_conduction_band_eV": 0.7}]}, "structure": {"cell": {"a": 8.232, "b": 8.232, "c": 6.594, "beta": 127.78}, "sites": [["Mg", "4a", 0, 0.1317, 0], ["Si", "4a", 0.0118, 0.3802, 0.4996], ["As", "4a", 0.1519, 0.1429, 0.7494], ["P", "4a", 0.1127, 0.3969, 0.2502]], "relaxed_in": "r²SCAN", "starting_structure": "a calculated one from the Open Quantum Materials Database"}, "ground_state": {"method": "r²SCAN", "program": "our DFT code", "energy_above_hull_meV_per_atom": 2, "magnetic_order": "none"}, "notes_on_the_results": {"notes": ["VASP then ran HSE06 on five of the defect's structures and on the perfect cell, with the atoms held. Those are the states that were stable in r²SCAN or might become so, and the hybrid hasn't tested any other charge. The valence-band top is the perfect cell's highest level, moved by r²SCAN's step from its k-point to the true top, and the gap of 1.9 eV is HSE06's by our DFT code.", "As the Fermi level rises through the gap, the defect's charge goes from +3 to +2, then +1, then 0, then −1. (+3/+2) lies 0.24 eV above the valence-band top and 1.62 eV below the conduction-band bottom. (+2/+1) lies 0.30 eV above the valence-band top and 1.57 eV below the conduction-band bottom. (+1/0) lies 0.89 eV above the valence-band top and 0.98 eV below the conduction-band bottom. (0/−1) lies 1.16 eV above the valence-band top and 0.70 eV below the conduction-band bottom.", "Counting from the valence-band top, the study from r²SCAN's energies, in the same gap, has (+3/+2) at 0.16 eV; (+2/+1) at 0.23 eV; (+1/0) at 0.87 eV; (0/−1) at 1.21 eV.", "At a charge of +3, its 2 nearest Si (at first 2.35 Å away) move about 0.6 Å outwards, and its 2 nearest Mg (at first 2.62 Å away) move about 0.3 Å outwards. At a charge of +2, with one unpaired electron and 48% of the atoms' spin on one Si, its 2 nearest Si (at first 2.35 Å away) move by 0.1 to 0.6 Å outwards, and its 2 nearest Mg (at first 2.62 Å away) move about 0.15 Å outwards. At a charge of +1, its 2 nearest Si (at first 2.35 Å away) move about 0.1 Å inwards, and its 2 nearest Mg (at first 2.62 Å away) move by under 0.05 Å on average. At a charge of 0, with one unpaired electron and 61% of the atoms' spin on two Si and one As, its 2 nearest Si (at first 2.35 Å away) move about 0.1 Å inwards, and its 2 nearest Mg (at first 2.62 Å away) move about 0.35 Å inwards. At a charge of −1, its 2 nearest Si (at first 2.35 Å away) move about 0.2 Å inwards, and its 2 nearest Mg (at first 2.62 Å away) move about 0.5 Å inwards.", "That near the valence-band top, and at so high a charge, (+3/+2) and (+2/+1) may not lie in the gap at all, given the error of the correction for the cell's size.", "The charge +2 is stable by only 0.03 eV, which is within this method's error, so it may not be stable at all."]}, "run_times": {"this_property": ["Our DFT code, r²SCAN single point (8 atoms, 60 k-points): 7 s on 4 vCPUs (AMD EPYC).", "Our DFT code, HSE06 single point with band energies (8 atoms, 60 k-points, bands at 4 k-points): 65 s on 16 vCPUs (AMD EPYC).", "Our DFT code, r²SCAN single point with band energies (8 atoms, 5×5×5 k-mesh, bands at 4 k-points): 13 s on 4 vCPUs (AMD EPYC).", "Our DFT code, r²SCAN DFPT Γ-point phonons, permittivity and Born charges with their ground state (8 atoms, 80 k-points, further k-points of its own for the field's response): 46 s on 16 vCPUs (AMD EPYC).", "pydefect, finite-size charge corrections, 18 runs: 2 to 3 s each on 4 vCPUs (AMD EPYC), summing to 50 s.", "Its runs, timed or not, include those on the perfect crystal, and the semilocal search for the defect's structures."]}}